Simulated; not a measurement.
{"formula": "Na2[B(OH)4]Cl", "space_group": "P4/nmm", "property": "Seebeck coefficient against doping and temperature", "of": {"carriers": "holes"}, "method": {"name": "Boltzmann equation at a constant relaxation time, on r²SCAN's bands with spin–orbit coupling", "program": "The DFT code and BoltzTraP2 26.3.1", "known_error": "In our only tests with gaps over 1 eV in r²SCAN, on three oxides and TiCoSb, whose gaps reach 2.2 eV, it fell short of all 14 measured coefficients, typically by a third."}, "notes": ["BoltzTraP2 interpolated the bands from 72 k-points that symmetry leaves distinct, and misses further points near the edges by about 1 meV.", "Each mass is that of one parabolic band with as many holes and the same conductivity or Seebeck coefficient.", "The values without an axis are for grains of all orientations side by side.", "While one sign of carrier conducts, the coefficient depends on how the relaxation time changes with energy, and not on its length. The second set of values has scattering in proportion to the density of states, which in doped crystals missed measurements by more, nearly always falling short, and sometimes had the wrong sign.", "Doping only moves the Fermi level in the static crystal's bands, which is crude at 10²¹ per cm³. Phonon drag and polarons are left out, and whether the crystal can be so doped or so heated isn't calculated.", "The remaining notes are on the crystal's structure and ground state.", "The gap in r²SCAN is typically 20 to 30% too narrow, by our tests."], "caution": "Some of these results are doubtful; see the notes after them.", "values": {"net_doping_per_cm3": [1e+18, 1e+19, 1e+20, 1e+21], "seebeck_coefficient_microvolt_per_K": {"300 K": [731, 533, 336, 146], "600 K": [789, 590, 392, 193], "900 K": [812, 613, 414, 214]}, "seebeck_coefficient_with_scattering_by_density_of_states_microvolt_per_K": {"300 K": [695, 497, 303, 129], "600 K": [767, 568, 370, 174], "900 K": [798, 600, 402, 203]}, "seebeck_coefficient_by_axis_microvolt_per_K": {"a": {"300 K": [732, 534, 336, 146], "600 K": [787, 589, 390, 191], "900 K": [809, 610, 412, 211]}, "c": {"300 K": [711, 513, 318, 151], "600 K": [823, 625, 428, 239], "900 K": [858, 660, 461, 263]}}, "conductivity_over_relaxation_time_1e18_per_ohm_m_s": {"300 K": [0.0056, 0.056, 0.56, 5.5], "600 K": [0.005, 0.05, 0.5, 4.8], "900 K": [0.0042, 0.042, 0.42, 4.0]}, "conductivity_over_relaxation_time_by_axis_1e18_per_ohm_m_s": {"a": {"300 K": [0.0081, 0.081, 0.81, 7.9], "600 K": [0.0072, 0.072, 0.71, 6.9], "900 K": [0.006, 0.06, 0.59, 5.6]}, "c": {"300 K": [0.0007, 0.007, 0.068, 0.59], "600 K": [0.00066, 0.0066, 0.066, 0.67], "900 K": [0.00068, 0.0068, 0.068, 0.69]}}, "fermi_level_below_the_valence_band_top_eV": {"300 K": [-0.16, -0.1, -0.04, 0.04], "600 K": [-0.37, -0.25, -0.13, 0.01], "900 K": [-0.59, -0.41, -0.23, -0.04]}, "conductivity_mass_in_electron_masses": {"300 K": [5.0, 5.0, 5.0, 5.2], "600 K": [5.6, 5.6, 5.7, 5.9], "900 K": [6.7, 6.7, 6.7, 7.1]}, "seebeck_mass_in_electron_masses": {"300 K": [6.3, 6.3, 6.3, 5.9], "600 K": [4.9, 4.9, 4.9, 4.5], "900 K": [3.9, 3.9, 3.9, 3.6]}, "highest_power_factor_over_relaxation_time_1e10_W_per_m_K2_s": {"300 K": 12, "600 K": 18, "900 K": 18}, "doping_at_that_power_factor_per_cm3": {"300 K": 8e+20, "600 K": 1e+21, "900 K": 1e+21}, "seebeck_coefficient_at_that_power_factor_microvolt_per_K": {"300 K": 161, "600 K": 193, "900 K": 214}, "gap_of_these_bands_eV": 5.53}, "structure": {"origin_choice": 2, "cell": {"a": 7.222, "c": 4.799}, "sites": [["Na", "4d", 0, 0, 0], ["H", "8i", 0.25, 0.0195, 0.4348], ["B", "2b", 0.75, 0.25, 0.5], ["O", "8i", 0.25, 0.5871, 0.3125], ["Cl", "2c", 0.25, 0.25, 0.7627]], "relaxed_in": "r²SCAN", "starting_structure": "a measured one from the Crystallography Open Database"}, "ground_state": {"method": "r²SCAN", "program": "dft", "energy_above_hull_meV_per_atom": 0, "magnetic_order": "none"}, "notes_on_the_results": {"notes": ["The holes are so heavy that they may hop rather than move in bands, which the calculation assumes.", "The bands have a gap of 5.53 eV, against a gap of 5.53 eV without spin–orbit coupling.", "Within 0.3 eV of their top, the valence bands have maxima at Γ (one valley).", "The highest power factor is sought among the dopings of 10¹⁷ to 10²¹ per cm³ that give the coefficient the carriers' own sign, and leave the Fermi level within 0.5 eV of the gap. At 600 and 900 K it is still rising at one of those limits."]}, "run_times": {"this_property": ["r²SCAN+SOC single point with band energies, 3 runs (24 atoms, 48 k-points): from 11 s (bands at 17 k-points) to 13 s (bands at 53 k-points) on 16 vCPUs (AMD EPYC), summing to 36 s.", "BoltzTraP2, band interpolation and Boltzmann transport (24 atoms, 10 bands, 72 irreducible k-points): 5 s on 4 vCPUs (AMD EPYC).", "BoltzTraP2, band interpolation and search for valleys (24 atoms, 10 bands, 72 irreducible k-points): 2 s on 4 vCPUs (AMD EPYC).", "Together these used 10 vCPU-minutes."]}}